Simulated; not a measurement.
{"formula": "LiRhSn4", "space_group": "I4/mcm", "property": "Seebeck coefficient against doping and temperature", "of": {"carriers": "holes"}, "method": {"name": "Boltzmann equation at a constant relaxation time, on r²SCAN's bands with spin–orbit coupling", "program": "The DFT code and BoltzTraP2 26.3.1", "known_error": "In our tests on six undoped semimetals at 300 K, it had the wrong sign in four, and missed the measured coefficients by 9 to 177 μV/K. In later tests with the DFT code on ScAs and WSi₂, whose bands overlap by over 1 eV, it had the right signs, and missed their small coefficients by up to 7 μV/K. Our only test on a doped crystal whose bands overlap by over 0.1 eV in r²SCAN was Cu₃SbSe₄, which is really a semiconductor, and there it missed measured coefficients by up to 340 μV/K."}, "notes": ["Each mass is that of one parabolic band with as many holes and the same conductivity or Seebeck coefficient. Those are of the holes alone, and count the undoped crystal's own among them.", "The values without an axis are for grains of all orientations side by side.", "While one sign of carrier conducts, the coefficient depends on how the relaxation time changes with energy, and not on its length. The second set of values has scattering in proportion to the density of states, which in doped crystals missed measurements by more, nearly always falling short, and sometimes had the wrong sign. Among undoped semimetals it had the measured sign in CoSi, NbP, NbAs, TaAs and ScAs, but on r²SCAN's bands not in Fe₂VAl.", "Doping only moves the Fermi level in the static crystal's bands, which is crude at 10²¹ per cm³. Phonon drag and polarons are left out, and whether the crystal can be so doped or so heated isn't calculated."], "caution": "Some of these results are doubtful; see the notes after them.", "values": {"seebeck_coefficient_microvolt_per_K": null}, "structure": {"cell": {"a": 6.639, "c": 11.406}, "sites": [["Li", "4c", 0, 0, 0], ["Rh", "4a", 0, 0, 0.25], ["Sn", "16l", 0.1594, 0.6594, 0.1362]], "relaxed_in": "r²SCAN", "starting_structure": "a measured one from the Crystallography Open Database"}, "ground_state": {"method": "r²SCAN", "program": "dft", "energy_above_hull_meV_per_atom": 0, "magnetic_order": "none"}, "notes_on_the_results": {"notes": ["The interpolation misses further points by about 13 meV, which is more than our check allows. So the figures are only a guide, and aren't counted as this crystal's values.", "The undoped crystal's own electrons and holes change the coefficient by 10 μV/K or more up to 10²¹ per cm³ at 300 K, up to 10²¹ at 600 K and up to 10²¹ at 900 K, and the second set's often at heavier doping and lower temperature too. Those values, of which some even have their sign reversed, hang on the overlap, and on giving electrons and holes the same relaxation time.", "The bands have an overlap of 0.69 eV, against an overlap of 0.75 eV without spin–orbit coupling. A narrow gap or an overlap can change much with the method, and these results with it.", "Within 0.3 eV of their top, the valence bands have maxima at a point near k = (0.64, 0.36, 0) (4 valleys). Here k is in the reciprocal axes of the conventional cell. Valleys with a barrier of under 15 meV between them count as one.", "BoltzTraP2 interpolated the bands from 636 k-points that symmetry leaves distinct, and misses further points in and around the overlap by about 13 meV.", "If the real crystal has a gap, even HSE06 may leave it too narrow or closed, since the structure was relaxed without one, which can move the bonds that set it.", "The undoped values hang on the overlap, and the coefficient above all on the assumption that electrons and holes have the same relaxation time.", "The highest power factor is sought among the dopings of 10¹⁷ to 10²¹ per cm³ that give the coefficient the carriers' own sign, and leave the Fermi level within 0.5 eV of the overlap. At 300, 600 and 900 K it is still rising at one of those limits. At 300, 600 and 900 K its coefficient is under 100 μV/K in size, so the carriers' own conduction of heat would leave a poor thermoelectric."]}, "run_times": {"this_property": ["r²SCAN+SOC single point with band energies, 6 runs (12 atoms, 200 k-points): from 20 s (bands at 22 k-points) to 52 s (bands at 130 k-points) on 16 vCPUs (AMD EPYC), summing to 4.3 min.", "BoltzTraP2, band interpolation and Boltzmann transport (12 atoms, 11 bands, 636 irreducible k-points): 11 s on 4 vCPUs (Intel Xeon).", "BoltzTraP2, band interpolation and search for valleys (12 atoms, 11 bands, 636 irreducible k-points): 10 s on 4 vCPUs (AMD EPYC).", "Together these used 71 vCPU-minutes."]}}